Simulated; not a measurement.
{"formula": "Ca5Pd2Ag", "space_group": "I4/mcm", "property": "electric field gradients and quadrupole couplings", "method": {"name": "r²SCAN", "program": "our DFT code", "known_error": "In our tests on 74 crystals, 83 quadrupole couplings of various elements lay typically 10% from the measured ones, and within 25% four times in five, though small ones can be far off."}, "notes": ["The gradients are for atoms at rest. Vzz is the tensor's principal value of largest size. A coupling is the size of eQVzz/h, for the isotope's tabulated quadrupole moment Q (Stone, IAEA, INDC(NDS)-0833, 2021). A site's number counts its element's sites in the structure's order.", "The gradient at Pd is what is left of large parts that cancel. In our repeats of gradients over 0.3 × 10²¹ V/m² that passed our other checks, our DFT code's and VASP's sizes differed by over a quarter at 3 of 36 sites of Pd and 12 of 55 of Pt."], "caution": "Some of these results are doubtful; see the notes after them.", "structure": {"cell": {"a": 7.793, "c": 14.471}, "sites": [["Ca", "4c", 0, 0, 0], ["Ca", "16l", 0.1676, 0.6676, 0.1374], ["Pd", "8h", 0.3728, 0.8728, 0], ["Ag", "4a", 0, 0, 0.25]], "relaxed_in": "r²SCAN", "starting_structure": "a calculated one from the Alexandria database"}, "values": {"sites": {"Ca1": {"Vzz_1e21_V_per_m2": 2.1, "asymmetry": 0.0, "Vzz_axis": "along c", "isotope": "43Ca", "quadrupole_coupling_size_MHz": 2.07, "highest_NQR_line_MHz": 0.443}, "Ca2": {"Vzz_1e21_V_per_m2": -0.46, "asymmetry": 0.56, "Vzz_axis": "at 77° to its shortest bond (to Pd)", "isotope": "43Ca", "quadrupole_coupling_size_MHz": 0.451, "highest_NQR_line_MHz": 0.093}, "Pd": {"Vzz_1e21_V_per_m2": -6.53, "asymmetry": 0.2, "isotope": "105Pd", "quadrupole_coupling_size_MHz": 104, "highest_NQR_line_MHz": 31.0}, "Ag": {"Vzz_1e21_V_per_m2": -4.25, "asymmetry": 0.0}}}, "ground_state": {"method": "r²SCAN", "program": "our DFT code", "energy_above_hull_meV_per_atom": 0, "magnetic_order": "none"}, "notes_on_the_results": {"notes": ["At Pd and Ag, a coarser mesh of k-points may change the gradient by up to a quarter, or by 0.04 × 10²¹ V/m² where it is small."]}, "run_times": {"this_property": ["Our DFT code, r²SCAN single point with electric field gradients (16 atoms, 432 k-points): 18 s on 16 vCPUs (AMD EPYC).", "Our DFT code, r²SCAN single point with electric field gradients (16 atoms, 200 k-points): 27 s on 4 vCPUs (AMD EPYC).", "Together these used 6.6 vCPU-minutes."]}}